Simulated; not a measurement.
{"material": "Zr₅Ge₃ on α-Ga₂O₃(0001)", "family": "contacts to zinc oxide and gallium oxide", "design": {"semiconductor": "alpha-Ga2O3", "face": "(0001)", "contact": "Zr5Ge3"}, "name": "Zr₅Ge₃ on α-Ga₂O₃(0001)", "semiconductor": "alpha-Ga2O3", "semiconductor_face": "(0001)", "contact": "Zr5Ge3", "contact_structure": "Mn₅Si₃ type", "contact_space_group": "P6_3/mcm", "spin": "none, so any magnetic order is left out", "terminating_element": null, "segregated_element": null, "method": "Periodic cells of alternating semiconductor and contact, each with two interfaces and its own orientation of the contact, which takes the strain. The learned potential PET-MAD chose each cell's endings and arrangement. Our DFT code then relaxed all but the semiconductor's middle in r²SCAN (PAW, 480 eV). A barrier joins r²SCAN's Fermi level to the bulk's HSE06 band edges through the electrostatic potential in that middle, with spin–orbit coupling in the valence edge. It and the interface energy are means of the cell's two interfaces. The interface energy is against the bulk semiconductor and the strained contact, whose strain energy is the learned potential's, at the chemical potentials given, which are in the middle of any range that is left free, and against the pure element for any added atoms. That with no reservoir has each cell at the potentials that favour it least, of those that the two crystals allow. A relaxation has settled once its forces are under 0.12 eV/Å and the next step promises under 0.03 eV, or once they are under 0.35 eV/Å and two steps have gained under 0.03 eV.", "check_against_measurements": {"summary": "This method failed its comparison with measurements on such contacts. Against published electron barriers of 28 contacts on ZnO and β-Ga₂O₃, it was 0.57 eV off (root mean square), and 0.28 eV too low on average. The difference between two contacts was 0.75 eV off, which is worse than the 0.25 eV of predicting none, as it makes barriers vary with the metal far more than measured ones do. Compounds and interface energies are unchecked. That comparison came before the search was made to favour stoichiometric faces, and a rerun of most of its cases was still worse than predicting none. The calculated gaps of ZnO and β-Ga₂O₃ are only 2.50 and 4.19 eV, against a measured 3.35 (as quoted in Allen's thesis, University of Canterbury, 2008) and 4.88 (as quoted by Mock et al., Physical Review B 96, 245205, 2017), so hole barriers are probably too low. So these values are this method's, and aren't known to be a real contact's.", "properties": {}}, "notes": ["every interface is clean and at 0 K; the search lets the outer 3 to 4 Å of each crystal mix, which for a reactive metal can take up most or all of the contact, as that may be only 11 Å thick", "the search is short and can miss the lowest arrangement, and the barriers have no image lowering or band bending", "the k-mesh is shifted to leave out the zone's centre, so states at a band's very edge aren't sampled; a negative barrier means that the Fermi level lies in the band, and its size is rough", "VASP supplied the band edges' small steps from the k-mesh to the true extrema, and the spin–orbit shift", "in choosing the cells, any more or less O than a stoichiometric face has was priced at whichever end of the semiconductor's range of chemical potentials favours it least"], "caution": "Some of these results are doubtful; see the notes after them.", "electron_barrier_eV": 0.11, "hole_barrier_eV": 4.51, "hse06_band_gap_eV": 4.62, "interface_energy_J_per_m2": -4.0, "interface_energy_with_no_reservoir_J_per_m2": -0.84, "values_are": "means over the cells", "cells_without_a_result": 0, "barrier_standard_error_eV": 0.27, "barrier_standard_error_is": "from the 0.27 eV by which such a contact's cells usually scatter", "chemical_potentials_against_the_elements_eV": {"Ga": -2.59, "O": -1.72, "Zr": -0.71, "Ge": -1.18}, "cells": [{"contact_face": "(0001)", "contact_strains_percent": [6.8, 6.8], "area_angstrom2": 64.5, "formula": "Ga58Ge13O100Zr26", "electron_barrier_eV": 0.11, "hole_barrier_eV": 4.51, "interface_energy_J_per_m2": -4.0, "depth_of_the_deepest_atom_whose_bonding_differs_from_the_bulks_angstrom": 5.1, "k_mesh": [4, 4, 1], "largest_force_eV_per_angstrom": 0.099, "relaxation_settled": true, "thickest_mixed_layer_angstrom": 4.7, "contact_atoms": 39, "contact_atoms_over_3.6_angstrom_from_the_semiconductors": 15, "structure_from_the_learned_potential": {"lattice_angstrom": [[0.0, 8.633, 0.0], [-7.476, -4.317, 0.0], [0.96, 1.295, 37.084]], "species": ["O", "Zr", "Zr", "Ge", "Zr", "Ge", "Zr", "Ge", "Zr", "O", "Zr", "Zr", "Ga", "O", "O", "O", "O", "O", "O", "O", "O", "Zr", "Ga", "Ga", "Ga", "Ga", "Ga", "O", "O", "O", "O", "O", "O", "O", "O", "O", "Ga", "Ga", "Ga", "Ga", "Ga", "Ga", "O", "O", "O", "O", "O", "O", "O", "O", "O", "Ga", "Ga", "Ga", "Ga", "Ga", "Ga", "O", "O", "O", "O", "O", "O", "O", "O", "O", "Ga", "Ga", "Ga", "Ga", "Ga", "Ga", "O", "O", "O", "O", "O", "O", "O", "O", "O", "Ga", "Ga", "Ga", "Ga", "Ga", "Ga", "O", "O", "O", "O", "O", "O", "O", "O", "O", "Ga", "Ga", "Ga", "Ga", "Ga", "Ga", "O", "O", "O", "O", "O", "O", "O", "O", "O", "Ga", "Ga", "Ga", "Ga", "Ga", "Ga", "O", "O", "O", "O", "O", "O", "O", "O", "O", "Ga", "Ga", "Ga", "Ga", "Ga", "Ga", "O", "O", "O", "O", "O", "O", "O", "O", "O", "Ga", "Ga", "Ga", "Ga", "Ga", "Ga", "O", "O", "O", "O", "Ga", "O", "O", "O", "O", "O", "Ga", "Ga", "Ga", "O", "O", "O", "Zr", "O", "O", "O", "O", "Zr", "Zr", "Zr", "O", "O", "Zr", "Ge", "Zr", "Zr", "Ge", "Ge", "Zr", "Ge", "Zr", "Zr", "Ge", "Ge", "Ge", "Zr", "Zr", "Zr", "Zr", "Zr", "Ge", "Ge", "Ge", "Zr", "Zr", "Zr"], "cartesian_positions_angstrom": [[-2.519, 4.321, -15.66], [-4.998, 0.257, -15.206], [0.008, 0.233, -15.214], [-2.518, 1.208, -14.217], [-0.823, 3.667, -14.127], [-5.502, -2.318, -14.185], [-4.106, 3.776, -14.089], [-7.004, 1.959, -14.114], [-2.272, 6.963, -13.148], [-2.422, 4.719, -13.143], [-6.912, 4.276, -12.192], [-5.153, 0.14, -12.176], [-2.172, 1.684, -11.704], [-1.502, -0.124, -11.565], [-4.531, 4.353, -11.593], [-3.937, -1.387, -11.453], [-6.978, -0.093, -11.38], [-4.084, 1.524, -11.281], [-1.597, 6.096, -11.277], [-6.658, -2.66, -11.197], [-6.421, 2.694, -11.126], [-2.556, 4.298, -11.013], [-4.96, -2.74, -10.354], [-7.47, 1.424, -10.264], [-2.388, -1.179, -9.962], [-0.041, 2.739, -9.881], [-4.979, 2.77, -9.844], [-3.3, 5.728, -9.346], [-0.982, 4.316, -9.317], [-3.242, 3.055, -9.261], [-5.734, -1.542, -9.018], [-5.682, 4.454, -9.0], [-3.272, 0.106, -8.972], [-0.739, 7.064, -8.971], [-0.914, 1.382, -8.964], [-5.982, 1.37, -8.954], [-7.434, 4.312, -8.144], [-4.942, -0.027, -8.119], [-2.516, 4.342, -8.039], [-2.433, 1.376, -7.739], [-5.07, -2.894, -7.5], [-7.415, 1.514, -7.433], [-4.19, 1.336, -6.821], [-1.763, 2.988, -6.817], [-1.713, 5.634, -6.797], [-6.527, -0.021, -6.777], [-4.002, 4.358, -6.754], [-4.23, -1.356, -6.769], [-1.49, -0.022, -6.75], [-6.65, 3.052, -6.739], [-6.747, -2.995, -6.713], [-0.049, 2.879, -5.903], [-2.49, -1.413, -5.909], [-4.928, 2.856, -5.895], [-4.99, -0.015, -5.291], [-7.475, -4.308, -5.285], [-2.498, 4.325, -5.259], [-3.25, -0.123, -4.52], [-0.77, 1.58, -4.505], [-3.465, 2.873, -4.515], [-5.723, 4.187, -4.506], [-3.249, 5.898, -4.518], [-5.969, -1.444, -4.511], [-0.759, 4.2, -4.527], [-5.743, 1.559, -4.53], [-0.97, 7.181, -4.52], [-2.492, 1.439, -3.657], [-4.984, -2.878, -3.657], [0.0, 5.755, -3.657], [0.0, 2.878, -3.064], [-2.492, -1.439, -3.064], [-4.984, 2.878, -3.064], [-6.72, 0.128, -2.24], [-1.736, 2.75, -2.24], [-6.498, -2.878, -2.24], [-1.736, 0.128, -2.24], [-4.228, -1.567, -2.24], [-1.513, 5.755, -2.24], [-4.228, 4.445, -2.24], [-6.72, 2.75, -2.24], [-4.005, 1.439, -2.24], [-4.984, 0.0, -1.417], [-7.476, -4.316, -1.417], [-2.492, 4.316, -1.417], [-2.492, 1.439, -0.823], [-4.984, 5.755, -0.823], [-7.476, 1.439, -0.823], [-0.757, 1.311, 0.0], [-5.741, -1.311, 0.0], [-0.979, 4.316, 0.0], [-3.249, 5.627, 0.0], [-0.757, 7.322, 0.0], [-3.471, 0.0, 0.0], [-5.741, 1.311, 0.0], [-3.249, 3.006, 0.0], [-5.963, 4.316, 0.0], [0.0, 2.878, 0.823], [-2.492, -1.439, 0.823], [-4.984, 2.878, 0.823], [-4.984, 0.0, 1.417], [-7.476, -4.316, 1.417], [-2.492, 4.316, 1.417], [-4.228, 1.567, 2.24], [-6.72, -0.128, 2.24], [-4.005, -1.439, 2.24], [-6.72, -2.75, 2.24], [-1.736, -0.128, 2.24], [-6.498, 2.878, 2.24], [-1.736, 5.884, 2.24], [-4.228, 4.188, 2.24], [-1.513, 2.878, 2.24], [-2.492, 1.439, 3.064], [-4.984, -2.878, 3.064], [0.0, 5.755, 3.064], [0.0, 2.878, 3.657], [-2.492, -1.439, 3.657], [-4.984, 2.878, 3.657], [-5.736, -1.531, 4.533], [-3.22, 0.128, 4.527], [-5.953, 1.44, 4.536], [-0.778, 7.003, 4.466], [-5.779, 4.46, 4.529], [-0.936, 1.458, 4.55], [-3.233, 2.784, 4.556], [-0.732, 4.414, 4.552], [-3.47, 5.748, 4.51], [-4.946, 0.029, 5.331], [-7.544, -4.412, 5.219], [-2.46, 4.353, 5.383], [-2.438, 1.494, 5.927], [-4.98, -2.842, 5.777], [0.014, 5.698, 5.922], [-6.738, 3.027, 6.681], [-1.443, 0.047, 6.703], [-4.198, 1.353, 6.726], [-1.688, 5.643, 6.765], [-4.051, 4.352, 6.82], [-4.208, -1.378, 6.862], [-1.704, 3.02, 6.922], [-6.469, 0.018, 6.921], [-6.447, -2.82, 7.104], [-5.042, 2.869, 7.476], [-2.413, 7.211, 7.754], [0.0, 2.987, 7.934], [-0.018, 0.087, 8.079], [-4.913, 0.081, 8.173], [-2.389, 4.302, 8.271], [-5.721, 4.142, 8.916], [-3.227, -0.032, 8.887], [-3.168, 5.84, 8.933], [-0.909, 7.364, 8.983], [-4.922, 5.78, 8.464], [-5.598, 1.639, 9.026], [-0.667, 1.556, 9.095], [-0.692, 4.34, 9.193], [-3.311, 2.951, 9.353], [-5.7, -1.376, 9.345], [0.081, 5.973, 9.543], [-2.39, 1.36, 9.703], [-4.963, 3.204, 10.443], [-4.577, 5.052, 11.043], [-6.738, 2.648, 11.164], [-2.411, 0.607, 11.48], [-5.592, -1.875, 11.432], [-1.578, 6.242, 11.866], [-5.565, 0.198, 11.899], [-3.969, 2.808, 12.042], [-7.092, -2.965, 11.988], [-0.695, -0.332, 12.124], [-3.099, 4.941, 12.432], [-7.361, 0.974, 12.586], [-4.039, -1.779, 12.867], [-1.36, 3.887, 12.929], [-3.9, 1.023, 12.883], [-1.555, 0.435, 14.846], [-1.507, 3.479, 14.965], [-3.649, -1.74, 14.969], [-4.402, 4.078, 15.008], [-6.113, -0.159, 15.067], [-6.957, 2.612, 15.118], [-1.576, 5.793, 16.261], [-6.524, -2.832, 16.176], [-3.984, 1.442, 16.165], [-1.542, 2.402, 17.698], [-4.471, -1.14, 17.712], [-6.09, 3.178, 17.762], [-3.529, 4.656, 17.714], [-1.54, -0.546, 17.68], [-7.058, 0.355, 17.734], [-4.03, 1.496, 19.059], [-6.524, -2.812, 19.055], [-6.043, -0.182, 20.45], [-4.504, 4.142, 20.462], [-1.527, 0.568, 20.483], [-7.257, 2.555, 20.436], [-1.536, 3.686, 20.33], [-3.282, -1.759, 20.406]]}, "structure_relaxed_in_r2scan": {"lattice_angstrom": [[0.0, 8.633, 0.0], [-7.476, -4.317, 0.0], [0.954, 1.386, 37.063]], "species": ["O", "Zr", "Zr", "Ge", "Zr", "Ge", "Zr", "Ge", "Zr", "O", "Zr", "Zr", "Ga", "O", "O", "O", "O", "O", "O", "O", "O", "Zr", "Ga", "Ga", "Ga", "Ga", "Ga", "O", "O", "O", "O", "O", "O", "O", "O", "O", "Ga", "Ga", "Ga", "Ga", "Ga", "Ga", "O", "O", "O", "O", "O", "O", "O", "O", "O", "Ga", "Ga", "Ga", "Ga", "Ga", "Ga", "O", "O", "O", "O", "O", "O", "O", "O", "O", "Ga", "Ga", "Ga", "Ga", "Ga", "Ga", "O", "O", "O", "O", "O", "O", "O", "O", "O", "Ga", "Ga", "Ga", "Ga", "Ga", "Ga", "O", "O", "O", "O", "O", "O", "O", "O", "O", "Ga", "Ga", "Ga", "Ga", "Ga", "Ga", "O", "O", "O", "O", "O", "O", "O", "O", "O", "Ga", "Ga", "Ga", "Ga", "Ga", "Ga", "O", "O", "O", "O", "O", "O", "O", "O", "O", "Ga", "Ga", "Ga", "Ga", "Ga", "Ga", "O", "O", "O", "O", "O", "O", "O", "O", "O", "Ga", "Ga", "Ga", "Ga", "Ga", "Ga", "O", "O", "O", "O", "Ga", "O", "O", "O", "O", "O", "Ga", "Ga", "Ga", "O", "O", "O", "Zr", "O", "O", "O", "O", "Zr", "Zr", "Zr", "O", "O", "Zr", "Ge", "Zr", "Zr", "Ge", "Ge", "Zr", "Ge", "Zr", "Zr", "Ge", "Ge", "Ge", "Zr", "Zr", "Zr", "Zr", "Zr", "Ge", "Ge", "Ge", "Zr", "Zr", "Zr"], "cartesian_positions_angstrom": [[-2.53, 4.216, -15.672], [-5.01, 0.175, -15.186], [0.028, 0.154, -15.202], [-2.508, 1.092, -14.219], [-0.853, 3.605, -14.121], [-5.55, -2.356, -14.184], [-4.127, 3.613, -14.142], [-7.028, 1.884, -14.083], [-2.192, 6.905, -13.138], [-2.493, 4.639, -13.088], [-6.915, 4.238, -12.216], [-5.096, 0.186, -12.162], [-2.124, 1.646, -11.81], [-1.49, -0.166, -11.512], [-4.535, 4.31, -11.384], [-3.941, -1.386, -11.382], [-6.886, -0.13, -11.256], [-4.032, 1.591, -11.256], [-1.599, 6.038, -11.214], [-6.666, -2.727, -11.138], [-6.421, 2.67, -11.092], [-2.559, 4.256, -10.996], [-4.96, -2.714, -10.351], [-7.454, 1.401, -10.248], [-2.394, -1.191, -9.979], [-0.064, 2.74, -9.929], [-4.966, 2.807, -9.858], [-3.321, 5.719, -9.258], [-0.97, 4.32, -9.238], [-3.24, 2.983, -9.122], [-5.742, -1.565, -8.96], [-5.691, 4.43, -8.908], [-3.26, 0.076, -8.932], [-0.74, 7.054, -8.927], [-0.896, 1.413, -8.905], [-5.972, 1.386, -8.9], [-7.448, 4.313, -8.14], [-4.944, -0.033, -8.127], [-2.518, 4.367, -8.024], [-2.458, 1.43, -7.797], [-5.072, -2.892, -7.525], [-7.416, 1.518, -7.454], [-4.192, 1.326, -6.773], [-1.774, 3.012, -6.754], [-1.707, 5.643, -6.746], [-6.532, -0.005, -6.73], [-4.0, 4.376, -6.699], [-4.24, -1.352, -6.725], [-1.497, 0.01, -6.718], [-6.673, 3.039, -6.678], [-6.729, -2.995, -6.658], [-0.05, 2.879, -5.912], [-2.488, -1.394, -5.924], [-4.932, 2.863, -5.901], [-4.99, -0.009, -5.308], [-7.478, -4.303, -5.296], [-2.497, 4.328, -5.266], [-3.255, -0.125, -4.486], [-0.765, 1.582, -4.468], [-3.471, 2.882, -4.479], [-5.732, 4.186, -4.466], [-3.241, 5.897, -4.479], [-5.967, -1.431, -4.471], [-0.765, 4.195, -4.485], [-5.736, 1.558, -4.49], [-0.976, 7.193, -4.481], [-2.492, 1.439, -3.657], [-4.984, -2.878, -3.657], [0.0, 5.755, -3.657], [0.0, 2.878, -3.064], [-2.492, -1.439, -3.064], [-4.984, 2.878, -3.064], [-6.72, 0.128, -2.24], [-1.736, 2.75, -2.24], [-6.498, -2.878, -2.24], [-1.736, 0.128, -2.24], [-4.228, -1.567, -2.24], [-1.513, 5.755, -2.24], [-4.228, 4.445, -2.24], [-6.72, 2.75, -2.24], [-4.005, 1.439, -2.24], [-4.984, 0.0, -1.417], [-7.476, -4.316, -1.417], [-2.492, 4.316, -1.417], [-2.492, 1.439, -0.823], [-4.984, 5.755, -0.823], [-7.476, 1.439, -0.823], [-0.757, 1.311, 0.0], [-5.741, -1.311, 0.0], [-0.979, 4.316, 0.0], [-3.249, 5.627, 0.0], [-0.757, 7.322, 0.0], [-3.471, 0.0, 0.0], [-5.741, 1.311, 0.0], [-3.249, 3.006, 0.0], [-5.963, 4.316, 0.0], [0.0, 2.878, 0.823], [-2.492, -1.439, 0.823], [-4.984, 2.878, 0.823], [-4.984, 0.0, 1.417], [-7.476, -4.316, 1.417], [-2.492, 4.316, 1.417], [-4.228, 1.567, 2.24], [-6.72, -0.128, 2.24], [-4.005, -1.439, 2.24], [-6.72, -2.75, 2.24], [-1.736, -0.128, 2.24], [-6.498, 2.878, 2.24], [-1.736, 5.884, 2.24], [-4.228, 4.188, 2.24], [-1.513, 2.878, 2.24], [-2.492, 1.439, 3.064], [-4.984, -2.878, 3.064], [0.0, 5.755, 3.064], [0.0, 2.878, 3.657], [-2.492, -1.439, 3.657], [-4.984, 2.878, 3.657], [-5.739, -1.554, 4.493], [-3.234, 0.136, 4.472], [-5.95, 1.417, 4.494], [-0.754, 7.042, 4.426], [-5.756, 4.458, 4.486], [-0.955, 1.448, 4.489], [-3.225, 2.772, 4.489], [-0.739, 4.429, 4.495], [-3.481, 5.758, 4.472], [-4.944, -0.008, 5.336], [-7.506, -4.369, 5.24], [-2.478, 4.356, 5.332], [-2.451, 1.48, 5.907], [-4.988, -2.85, 5.884], [0.023, 5.71, 5.911], [-6.703, 3.015, 6.635], [-1.476, 0.019, 6.646], [-4.205, 1.355, 6.69], [-1.702, 5.648, 6.673], [-4.006, 4.308, 6.719], [-4.212, -1.316, 6.75], [-1.696, 3.008, 6.821], [-6.471, 0.0, 6.859], [-6.621, -2.885, 6.894], [-5.004, 2.871, 7.478], [-2.441, 7.226, 7.675], [0.015, 2.93, 7.87], [-0.014, 0.076, 8.03], [-4.958, 0.054, 8.169], [-2.4, 4.276, 8.147], [-5.728, 4.144, 8.853], [-3.258, -0.051, 8.839], [-3.098, 5.836, 8.841], [-0.907, 7.329, 8.874], [-4.84, 5.733, 9.122], [-5.664, 1.624, 9.008], [-0.709, 1.533, 9.018], [-0.727, 4.31, 9.062], [-3.393, 2.928, 9.192], [-5.78, -1.35, 9.333], [-0.008, 5.934, 9.584], [-2.428, 1.36, 9.65], [-5.047, 3.126, 10.419], [-4.7, 5.182, 10.944], [-6.785, 2.669, 11.142], [-2.475, 0.683, 11.407], [-5.709, -1.748, 11.694], [-1.629, 6.268, 11.798], [-5.532, 0.314, 11.897], [-3.955, 2.918, 11.931], [-7.167, -2.966, 12.027], [-0.804, -0.299, 12.152], [-3.121, 4.928, 12.382], [-7.388, 1.042, 12.575], [-4.067, -1.811, 12.872], [-1.409, 3.916, 12.879], [-3.854, 1.117, 12.914], [-1.601, 0.451, 14.795], [-1.507, 3.531, 14.923], [-3.63, -1.744, 14.953], [-4.433, 4.07, 14.964], [-6.128, -0.144, 15.017], [-7.004, 2.656, 15.063], [-1.583, 5.805, 16.285], [-6.54, -2.844, 16.105], [-4.004, 1.462, 16.108], [-1.57, 2.446, 17.665], [-4.463, -1.15, 17.682], [-6.129, 3.168, 17.757], [-3.582, 4.645, 17.673], [-1.524, -0.478, 17.613], [-7.039, 0.353, 17.69], [-4.031, 1.513, 19.039], [-6.559, -2.788, 19.033], [-6.075, -0.173, 20.403], [-4.508, 4.154, 20.386], [-1.543, 0.568, 20.434], [-7.254, 2.545, 20.435], [-1.56, 3.675, 20.307], [-3.301, -1.786, 20.4]]}}], "notes_on_the_results": {"notes": ["in cell 1 one or more of the contact's atoms have at least four O neighbours, as in their oxide, which the mixed layer's thickness can miss; the barrier is that of this reacted interface", "in cell 1 the two interfaces together hold much more O than the semiconductor's formula gives, as the search could add and remove atoms; a real contact with less O to draw on could have another barrier", "at electron barriers under 0.27 eV the Fermi level is inside r²SCAN's own conduction band, whose electrons may hold the barrier up", "in its cell the two crystals have mixed, so the interface isn't abrupt: the barrier there is that of the mixed layer found, and not of the contact's own crystal and face, and the interface energy includes the heat of that reaction, as far as this thin cell and short search let it go", "the search could add or remove atoms at the chemical potentials given, as if from a reservoir, and the interface energy includes what that gained; had the two crystals been their only source, with pure elements left over, the same cells would give −0.84 J/m², or less if those elements reacted in turn"]}, "run_times": ["structure search with the learned potential PET-MAD (197 atoms): 1,143 s on 16 vCPUs (AMD EPYC).", "r²SCAN relaxation in our DFT code (197 atoms): 433 s on 16 vCPUs (Intel Xeon).", "r²SCAN single point in our DFT code (197 atoms): 1,584 s on 16 vCPUs (Intel Xeon)."]}